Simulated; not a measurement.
{"formula": "LiInRh4O8", "space_group": "F-43m", "property": "spin–orbit splittings at the band edges", "method": {"name": "r²SCAN with spin–orbit coupling", "program": "dft", "known_error": "In our tests on 11 semiconductors with no atom heavier than tellurium, r²SCAN's split-off energies were typically 5% under the measured ones (in Carrier and Wei, arXiv:cond-mat/0403409), while its gaps are usually too narrow, and its spin splittings have had only one test against measurement (Sakano et al., arXiv:1205.3005)."}, "notes": ["The bands, and so the gap, were made self-consistent with spin–orbit coupling, with no atom moved.", "The remaining notes are on the crystal's structure and ground state.", "The gap of an oxide of Zn, Cd, In or tetravalent Sn in r²SCAN is often half the real one."], "values": {"r²SCAN_gap_without_the_coupling_eV": 0.94, "r²SCAN_gap_with_the_coupling_eV": 0.94, "valence_top_at": "X", "conduction_bottom_at": "X", "valence_spin_splitting_meV": 3, "valence_spin_splitting_coefficient_α_eV_Å": "under 0.05", "conduction_spin_splitting_meV": 0, "conduction_spin_splitting_coefficient_α_eV_Å": "under 0.05"}, "structure": {"cell": {"a": 8.648}, "sites": [["Li", "4a", 0, 0, 0], ["In", "4c", 0.25, 0.25, 0.25], ["Rh", "16e", 0.6272, 0.6272, 0.6272], ["O", "16e", 0.3885, 0.3885, 0.3885], ["O", "16e", 0.8615, 0.8615, 0.8615]], "relaxed_in": "r²SCAN", "starting_structure": "a calculated one from the Materials Cloud three-dimensional crystals database, as copied in the data set Massive Atomic Diversity"}, "ground_state": {"method": "r²SCAN", "program": "dft", "energy_above_hull_meV_per_atom": 5, "magnetic_order": "none"}, "notes_on_the_results": {"notes": ["Without the coupling, neither edge is a threefold level that lies clear of the other bands, so no split-off energy is given.", "Spins at the valence edge: the band's two branches lie 2.8 meV apart. The edge lies 0.030 Å⁻¹ from X, where time reversal makes them meet, and under 1 meV higher than the band there. Near X they have no splitting that is linear in k, or one with a coefficient under 0.05 eV Å. The fit gives about 0.047, which is too small to be resolved here.", "Spins at the conduction edge: the band's two branches lie within 1 meV of each other. Near X they have no splitting that is linear in k, or one with a coefficient under 0.05 eV Å. The fit gives about 0.013, which is too small to be resolved here."]}, "run_times": {"this_property": ["r²SCAN+SOC single point with band energies (14 atoms, 5×5×5 k-mesh, with a search for the band edges over many further k-points): 20 s on 16 vCPUs (AMD EPYC)."]}}